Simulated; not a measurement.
{"formula": "LaNiAg2", "space_group": "Cmcm", "property": "relaxed structure and formation energy", "method": {"name": "r²SCAN", "program": "dft", "known_error": "On alloys and other crystals with few anions or none in our tests, it missed measured formation enthalpies by 0.05 eV per atom and volumes by 1.5% on average. Its competing phases and elements may have used any of our builds. Put on one zero, their energies agreed within 0.13 meV per atom in nine of ten, but about one magnetic run in fifty ended in another state."}, "notes": ["A learned potential took the relaxation's first steps, and DFT finished it. No distortion of lower symmetry was looked for, except any that an order of spins or orbitals brings, so the crystal may be unstable against one.", "The hull is built from a list of measured and predicted phases of these elements, in the same method. Most of those were relaxed by a learned potential and then loosely by DFT, which in a few left the potential's cell as it was.", "In our tests the cohesive energies of 22 transition metals missed by 0.4 eV per atom on average, and a compound carries its elements' errors in proportion.", "The states at the Fermi level are averaged over about 0.1 eV.", "The formation energy is relative to double hcp La, ferromagnetic fcc Ni and fcc Ag.", "Our list of phases has no other structure of this formula, so none was compared."], "values": {"formation_energy_eV_per_atom": -0.212, "energy_above_hull_meV_per_atom": 55, "cohesive_energy_eV_per_atom": 3.79, "band_gap_eV": 0.0, "states_at_fermi_level_per_eV_per_atom": 0.49, "unenhanced_sommerfeld_coefficient_mJ_per_K2_per_mol_of_atoms": 1.15, "density_g_per_cm3": 8.58, "volume_Å3_per_atom": 20.01, "magnetic_order": "none", "dimensions_of_bonding": 3, "is_polar": false, "nearest_neighbours_Å": {"Ni–Ag": 2.69, "La–Ni": 2.7}, "neighbours": {"La": "3 Ni (1 at 2.70 and 2 at 3.04 Å), 10 Ag (2 at 3.17, 4 at 3.29 and 4 at 3.33 Å) and 2 La at 4.03 Å", "Ni": "6 Ag at 2.69 Å and 3 La (1 at 2.70 and 2 at 3.04 Å)", "Ag": "3 Ni at 2.69 Å, 4 Ag (1 at 3.00, 2 at 3.02 and 1 at 3.03 Å) and 5 La (1 at 3.17, 2 at 3.29 and 2 at 3.33 Å)"}, "lowest_mixture_of_other_formulas": [{"formula": "La14Ag51", "space_group": "P-6", "share_of_atoms": 0.372, "formation_energy_eV_per_atom": -0.253, "structure_is_from": "the Materials Project"}, {"formula": "La5Ni19", "space_group": "R-3m", "share_of_atoms": 0.316, "formation_energy_eV_per_atom": -0.252, "structure_is_by_analogy": true}, {"formula": "LaAg2", "space_group": "Imma", "share_of_atoms": 0.312, "formation_energy_eV_per_atom": -0.3, "structure_is_from": "the Materials Project"}], "energy_above_that_mixture_meV_per_atom": 55}, "structure": {"cell": {"a": 4.286, "b": 9.708, "c": 7.695}, "sites": [["La", "4c", 0, 0.062, 0.25], ["Ni", "4c", 0, 0.7841, 0.25], ["Ag", "8f", 0, 0.3502, 0.0552]], "relaxed_in": "r²SCAN", "before_relaxation": {"source": "a calculated one from the Alexandria database", "space_group": "Cmcm", "cell": {"a": 4.305, "b": 9.792, "c": 7.812}, "sites": [["La", "4c", 0, 0.0628, 0.25], ["Ni", "4c", 0, 0.7797, 0.25], ["Ag", "8f", 0, 0.352, 0.056]]}}, "notes_on_the_results": {"notes": ["No lower state came from starting with parallel or opposed spins."]}, "run_times": {"relaxation_and_ground_state": ["The learned potential PET-OMat, first guess at the structure, which DFT may not use (8 atoms): 9 s on 4 vCPUs (AMD EPYC).", "r²SCAN single point, 8 runs (8 atoms): from 11 s (240 k-points, light settings) to 28 s (240 k-points, spin-polarised, light settings) on 4 vCPUs (AMD EPYC), summing to 2.4 min.", "r²SCAN single point, 4 runs (16 atoms, spin-polarised, light settings): from 13 s (120 k-points) to 27 s (128 k-points) on 16 vCPUs (AMD EPYC), summing to 76 s.", "r²SCAN relaxation, 2 runs (8 atoms): 12 s (240 k-points, 6 steps) and 16 s (540 k-points, 5 steps) on 16 vCPUs (AMD EPYC).", "r²SCAN single point with band energies (8 atoms, 288 k-points, bands at 244 k-points): 14 s on 16 vCPUs (AMD EPYC).", "Together these used 41 vCPU-minutes."]}}